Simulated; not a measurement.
{"material": "amorphous SiO₂/largely crystalline HfO₂ with an oxide layer of 75% B and 25% Ti", "family": "dipole layers between amorphous silica and largely crystalline hafnia", "design": {"dopant": "B", "codopant": "Ti", "share": 25}, "added_cations_1e14_per_cm2": {"B": 5.44, "Ti": 1.81}, "method": "Learned potentials made this structure. NEP89 quenched the two films, and PET-MAD relaxed them, and then, with every mass set to 25 u, melted the middle of the stack at 5000 K, held it at 3200 K for 4.5 ps, cooled it to 1400 K in 9 ps and then to 100 K, and relaxed it. r²SCAN at 500 eV (PAW, Γ point, dipole correction) then relaxed it for up to 12 steps, towards 0.12 eV/Å. Atoms tagged 0 stayed where the potentials put them, and those tagged 2 moved as one body. The undoped stacks' and crystalline oxides' values were calculated beforehand in the DFT code, with the same PAW files. A threshold shift is the vacuum step of a blank, which is the same stack with a layer of HfO₂, less this stack's.", "check_against_measurements": "This method missed its check: for six elements, differences between mean shifts were 0.32 V off, where 0.25 was allowed and predicting no change gives 0.44. That supports a large change's direction, and not its size. The other quantities are unchecked. No measured shift was compared for B. Measured with Ti alone, in other stacks: about +0.25 V for 1 nm of its oxide (Maeng et al., Applied Physics Letters 96, 082905, 2010).", "limits": "There is no silicon channel, gate metal or fixed charge, and the layer was put at the interface by hand. The potentials have no explicit long-range electrostatics. PET-MAD's energies favour large dipoles more than r²SCAN's do, so it probably exaggerates differences between layers. The slab's free faces can set its gap. The melt's height is fixed by an assumed volume for each oxide, which the added thickness mostly repeats.", "note": "This is one small glass. Its step scatters from glass to glass by 0.6 to 1.2 V, depending on the layer, so only the mean of many is a prediction. A state's shares are as the DFT code divides it among the atoms, and another division would give other shares.", "zero_of_the_shifts": "The blank only adds HfO₂ to HfO₂, which should shift nothing, yet its vacuum step lies 0.26 ± 0.05 V from that of the stack with no layer, for an unknown cause. So the zero of these shifts is unsure by about that much, and those from the blank were mostly more negative than the measured ones. This layer's mean shift is negative from the blank and positive from the stack with no layer, so the calculation doesn't show which way it moves a threshold.", "threshold_shift_of_all_cells_V": {"mean": -0.088, "standard_error": 0.072, "cells": 128, "mean_from_the_stack_with_no_layer": 0.177}, "r2SCAN": {"vacuum_step_hafnia_less_silica_eV": -1.505, "slab_gap_eV": 3.155, "highest_filled_state_shares": {"O": 0.94, "Si": 0.0, "Hf": 0.06, "B": 0.0, "Ti": 0.0}, "lowest_empty_state_shares": {"O": 0.19, "Si": 0.0, "Hf": 0.03, "B": 0.03, "Ti": 0.75}, "threshold_shift_V": -0.019, "largest_force_left_eV_per_angstrom": 0.179, "dopants": {"B": {"effective_coordination_number": 2.98, "oxygen_bond_angstrom": 1.368, "share_of_its_oxygens_on_Si": 0.25, "share_of_its_oxygens_on_Hf": 0.44}, "Ti": {"effective_coordination_number": 4.5, "oxygen_bond_angstrom": 1.889, "share_of_its_oxygens_on_Si": 0.12, "share_of_its_oxygens_on_Hf": 0.5}}, "Si_O_Si_bridges": 44, "oxygens_on_one_Si": 8, "O_O_bonds": 0}, "structure_from_the_learned_potentials": {"cell_angstrom": [10.5, 10.5, 29.0], "elements": "O Si Si O O O Si O O O O Si O Si Si O Si Si O O O Si Si O O O O O O O O O Si O O O Si Si O O O Si O O O O Si O Si O Si O O O O Si O O Si Si O O Si Si O O Si O Si O O O Hf O O Hf O O Hf O O O Hf Hf Hf O O Hf O O Hf O O Hf O O O Hf O O O O O O Hf Hf O O O O O O O O O O O Hf Hf O O O O O O Hf Hf O O Hf O O Hf Hf Hf O O O O Hf O Hf Hf Hf B Ti O O B O O O Ti O O O O B B O O O B B O", "tags": "110111100111101011111011101101111001010000000011000001100111110010010000122122112221122122111222111111122111211212221221112122122211222221111221111111111111111111111", "positions_angstrom": [[1.79, 2.555, 9.405], [1.731, 8.09, 9.642], [0.545, 3.571, 9.047], [1.916, 0.884, 11.218], [0.043, 4.243, 10.453], [7.028, 5.872, 12.466], [4.31, 3.748, 12.604], [4.433, 6.752, 5.46], [5.133, 9.379, 5.956], [8.562, 9.139, 10.508], [4.846, 5.486, 9.689], [10.198, 3.996, 12.064], [0.303, 0.048, 13.032], [8.955, 9.348, 7.097], [3.895, 9.173, 11.574], [5.259, 4.156, 5.516], [0.649, 6.071, 14.421], [9.317, 7.766, 10.866], [2.083, 6.694, 13.937], [4.311, 1.417, 9.985], [8.594, 3.823, 12.222], [8.358, 6.497, 8.35], [3.597, 6.613, 13.375], [3.868, 5.274, 12.556], [3.293, 3.076, 11.567], [4.256, 7.725, 7.897], [8.83, 6.575, 9.882], [0.363, 2.581, 12.459], [6.817, 6.023, 8.274], [5.882, 3.531, 12.294], [8.853, 7.398, 12.371], [5.229, 9.646, 10.738], [5.566, 0.385, 9.713], [9.848, 2.943, 8.073], [9.446, 10.3, 8.311], [4.028, 7.752, 12.306], [4.066, 5.213, 5.894], [2.858, 1.976, 10.481], [5.896, 3.523, 7.926], [5.955, 1.586, 6.001], [10.474, 4.151, 5.783], [6.244, 3.152, 6.38], [1.408, 8.662, 8.134], [2.59, 8.597, 5.893], [10.284, 9.016, 6.171], [8.441, 7.936, 7.67], [7.154, 4.39, 11.795], [9.768, 0.966, 10.674], [6.064, 0.06, 6.614], [7.864, 3.404, 6.194], [1.165, 8.214, 6.6], [2.559, 4.74, 5.446], [1.379, 4.453, 7.95], [7.193, 0.722, 9.86], [4.541, 6.663, 14.671], [1.242, 4.994, 6.398], [0.971, 6.608, 6.429], [2.493, 6.654, 9.475], [0.429, 1.087, 11.822], [8.722, 0.084, 9.798], [0.411, 7.921, 10.583], [7.098, 4.255, 10.177], [9.262, 3.897, 6.858], [3.867, 6.323, 8.687], [3.681, 10.204, 12.821], [5.434, 0.229, 8.114], [4.122, 8.143, 6.299], [0.193, 5.103, 13.147], [6.134, 4.733, 8.988], [9.126, 5.378, 7.5], [7.634, 10.082, 6.457], [3.843, 5.244, 7.493], [6.07, 6.431, 15.783], [5.579, 7.628, 21.737], [5.578, 10.351, 21.543], [2.04, 8.217, 19.539], [9.078, 7.627, 21.735], [7.33, 5.141, 23.498], [8.897, 8.343, 15.777], [3.835, 4.036, 19.354], [9.081, 10.351, 21.544], [0.328, 2.7, 23.548], [9.078, 3.848, 23.125], [9.18, 3.764, 19.53], [7.597, 1.213, 17.611], [3.828, 5.142, 23.498], [9.077, 2.377, 21.735], [0.237, 5.9, 17.826], [3.828, 7.95, 23.55], [7.328, 2.7, 23.554], [8.802, 8.349, 19.367], [7.638, 7.075, 14.427], [8.818, 10.081, 17.918], [9.08, 9.097, 23.127], [0.329, 7.95, 23.55], [0.329, 10.392, 23.501], [7.46, 6.759, 19.966], [0.236, 0.482, 18.34], [0.748, 4.339, 19.132], [1.957, 7.383, 17.674], [7.307, 3.918, 19.994], [9.234, 2.102, 18.359], [0.361, 6.86, 19.815], [0.328, 5.142, 23.498], [2.079, 3.847, 23.125], [5.511, 7.259, 19.411], [9.23, 7.447, 17.615], [6.507, 4.513, 15.809], [7.328, 10.39, 23.501], [6.82, 1.322, 19.619], [1.828, 2.122, 17.864], [9.08, 5.101, 21.541], [5.536, 6.482, 17.664], [2.079, 10.35, 21.544], [5.579, 5.102, 21.542], [5.579, 2.377, 21.738], [6.781, 8.999, 19.369], [5.579, 3.848, 23.125], [7.328, 6.513, 22.025], [2.145, 9.945, 18.046], [4.28, 8.933, 16.435], [0.584, 1.574, 19.989], [2.079, 2.376, 21.736], [0.188, 9.318, 19.527], [3.829, 2.701, 23.551], [3.828, 1.261, 22.026], [5.581, 3.17, 19.591], [7.329, 7.949, 23.552], [2.078, 5.101, 21.542], [2.079, 9.097, 23.126], [4.015, 1.478, 19.898], [3.656, 6.655, 20.012], [0.328, 6.512, 22.024], [5.58, 9.098, 23.127], [0.327, 1.262, 22.025], [2.078, 7.628, 21.734], [3.828, 10.391, 23.502], [4.077, 8.898, 19.415], [7.531, 2.324, 15.966], [2.176, 3.081, 19.626], [0.414, 9.16, 16.275], [7.328, 1.262, 22.027], [3.828, 6.513, 22.024], [5.294, 10.409, 19.391], [3.435, 2.3, 14.838], [2.372, 8.892, 16.608], [6.66, 8.546, 16.218], [8.996, 10.141, 14.975], [7.861, 6.775, 13.091], [3.726, 0.967, 14.798], [0.608, 1.301, 16.124], [9.042, 4.919, 18.019], [0.268, 10.41, 14.865], [5.814, 0.009, 17.347], [2.255, 9.659, 14.73], [2.473, 2.779, 15.678], [0.701, 5.397, 15.913], [3.224, 10.405, 14.084], [6.708, 3.324, 16.404], [2.734, 9.06, 10.449], [6.098, 2.95, 17.641], [4.103, 3.191, 14.096], [5.58, 9.318, 16.617], [1.666, 2.103, 16.524], [10.153, 7.32, 14.655]]}, "structure_after_r2SCAN": {"cell_angstrom": [10.5, 10.5, 29.0], "elements": "O Si Si O O O Si O O O O Si O Si Si O Si Si O O O Si Si O O O O O O O O O Si O O O Si Si O O O Si O O O O Si O Si O Si O O O O Si O O Si Si O O Si Si O O Si O Si O O O Hf O O Hf O O Hf O O O Hf Hf Hf O O Hf O O Hf O O Hf O O O Hf O O O O O O Hf Hf O O O O O O O O O O O Hf Hf O O O O O O Hf Hf O O Hf O O Hf Hf Hf O O O O Hf O Hf Hf Hf B Ti O O B O O O Ti O O O O B B O O O B B O", "tags": "110111100111101011111011101101111001010000000011000001100111110010010000122122112221122122111222111111122111211212221221112122122211222221111221111111111111111111111", "positions_angstrom": [[1.804, 2.59, 9.475], [1.77, 8.089, 9.622], [0.545, 3.571, 9.047], [1.848, 0.764, 11.149], [0.006, 4.261, 10.402], [7.146, 5.811, 12.381], [4.334, 3.694, 12.547], [4.433, 6.752, 5.46], [5.133, 9.379, 5.956], [8.592, 9.181, 10.507], [4.855, 5.488, 9.683], [10.235, 3.971, 11.995], [0.101, -0.062, 12.857], [8.955, 9.348, 7.097], [4.036, 9.102, 11.478], [5.259, 4.156, 5.516], [0.824, 6.121, 14.157], [9.368, 7.81, 10.819], [2.325, 6.676, 13.805], [4.291, 1.356, 9.975], [8.643, 3.746, 12.206], [8.358, 6.497, 8.35], [3.795, 6.479, 13.155], [3.824, 5.176, 12.224], [3.307, 2.806, 11.722], [4.256, 7.725, 7.897], [8.879, 6.606, 9.86], [0.421, 2.562, 12.392], [6.817, 6.023, 8.274], [5.91, 3.482, 12.244], [8.944, 7.396, 12.32], [5.35, 9.592, 10.649], [5.59, 0.388, 9.693], [9.848, 2.943, 8.073], [9.446, 10.3, 8.311], [4.26, 7.688, 12.194], [4.066, 5.213, 5.894], [2.838, 1.878, 10.507], [5.896, 3.523, 7.926], [5.955, 1.586, 6.001], [10.474, 4.151, 5.783], [6.244, 3.152, 6.38], [1.408, 8.662, 8.134], [2.59, 8.597, 5.893], [10.284, 9.016, 6.171], [8.441, 7.936, 7.67], [7.208, 4.305, 11.751], [9.731, 1.067, 10.59], [6.064, 0.06, 6.614], [7.864, 3.404, 6.194], [1.165, 8.214, 6.6], [2.559, 4.74, 5.446], [1.379, 4.453, 7.95], [7.2, 0.768, 9.828], [4.847, 6.266, 14.345], [1.242, 4.994, 6.398], [0.971, 6.608, 6.429], [2.481, 6.628, 9.459], [0.376, 1.068, 11.744], [8.712, 0.116, 9.769], [0.461, 7.983, 10.576], [7.131, 4.218, 10.137], [9.262, 3.897, 6.858], [3.867, 6.323, 8.687], [3.804, 10.162, 12.679], [5.434, 0.229, 8.114], [4.122, 8.143, 6.299], [0.279, 5.204, 12.898], [6.134, 4.733, 8.988], [9.126, 5.378, 7.5], [7.634, 10.082, 6.457], [3.843, 5.244, 7.493], [6.385, 5.87, 15.394], [5.94, 6.923, 21.323], [5.939, 9.647, 21.129], [2.451, 7.561, 19.172], [9.44, 6.923, 21.321], [7.692, 4.437, 23.084], [9.099, 8.008, 15.768], [4.251, 3.27, 18.856], [9.442, 9.646, 21.13], [0.689, 1.996, 23.134], [9.44, 3.144, 22.711], [9.644, 2.898, 19.094], [7.976, 0.546, 16.88], [4.189, 4.438, 23.084], [9.438, 1.672, 21.321], [0.545, 5.277, 17.511], [4.189, 7.246, 23.136], [7.689, 1.995, 23.139], [9.115, 7.676, 19.119], [8.124, 6.575, 14.384], [9.052, 9.305, 17.699], [9.441, 8.393, 22.713], [0.69, 7.245, 23.136], [0.691, 9.688, 23.086], [7.807, 6.057, 19.571], [0.486, -0.29, 18.066], [1.199, 3.627, 18.651], [2.242, 6.915, 17.247], [7.768, 3.164, 19.606], [9.557, 1.348, 17.781], [0.762, 6.159, 19.43], [0.689, 4.438, 23.084], [2.44, 3.143, 22.71], [5.858, 6.586, 19.025], [9.56, 6.814, 17.336], [6.819, 3.968, 15.371], [7.69, 9.686, 23.086], [7.194, 0.632, 19.16], [1.969, 1.303, 17.408], [9.442, 4.397, 21.126], [5.885, 5.879, 17.254], [2.441, 9.646, 21.129], [5.94, 4.397, 21.128], [5.94, 1.672, 21.324], [7.108, 8.299, 19.022], [5.94, 3.144, 22.711], [7.689, 5.808, 21.61], [2.543, 9.348, 17.9], [4.47, 8.56, 15.956], [0.79, 1.063, 19.606], [2.44, 1.672, 21.321], [0.534, 8.623, 19.275], [4.19, 1.996, 23.137], [4.19, 0.557, 21.612], [6.059, 2.451, 19.128], [7.69, 7.245, 23.138], [2.439, 4.397, 21.128], [2.44, 8.393, 22.712], [4.352, 0.763, 19.493], [3.994, 5.98, 19.593], [0.689, 5.807, 21.61], [5.941, 8.394, 22.713], [0.688, 0.557, 21.611], [2.439, 6.924, 21.32], [4.19, 9.687, 23.087], [4.483, 8.207, 18.959], [7.844, 1.793, 15.32], [2.593, 2.332, 19.152], [0.686, 9.081, 16.26], [7.689, 0.558, 21.612], [4.189, 5.808, 21.61], [5.693, 9.752, 18.977], [3.463, 2.421, 14.741], [2.605, 8.514, 16.324], [6.846, 8.017, 15.873], [9.041, 9.958, 15.229], [8.1, 6.588, 13.007], [3.704, 1.096, 14.5], [0.755, 1.243, 15.384], [9.437, 4.189, 17.689], [0.361, 10.16, 14.639], [6.094, -0.514, 16.929], [2.355, 9.641, 14.542], [2.536, 2.789, 15.674], [0.768, 5.266, 15.519], [3.282, 10.443, 13.896], [7.086, 2.762, 15.893], [2.848, 9.006, 10.389], [6.606, 2.312, 17.168], [4.15, 3.394, 14.121], [5.779, 8.827, 16.2], [1.748, 1.784, 16.163], [10.514, 7.518, 14.428]]}, "run_times": ["melt and quench of 2 cells with the learned potential PET-MAD, 64 runs (165 atoms): 2,406 to 5,073 s each on 4 vCPUs (AMD EPYC, Intel Xeon).", "r²SCAN relaxation, 128 runs (165 atoms): 118 to 1,093 s each on 16 vCPUs (AMD EPYC, Intel Xeon).", "HSE06 single point, 4 runs (165 atoms): 463 to 652 s each on 16 vCPUs (AMD EPYC, Intel Xeon)."]}